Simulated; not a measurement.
{"material": "amorphous SiO₂/largely crystalline HfO₂ with an oxide layer of 75% W and 25% Rb", "family": "dipole layers between amorphous silica and largely crystalline hafnia", "design": {"dopant": "W", "codopant": "Rb", "share": 25}, "added_cations_1e14_per_cm2": {"Rb": 1.81, "W": 5.44}, "method": "Learned potentials made this structure. NEP89 quenched the two films, and PET-MAD relaxed them, and then, with every mass set to 25 u, melted the middle of the stack at 5000 K, held it at 3200 K for 4.5 ps, cooled it to 1400 K in 9 ps and then to 100 K, and relaxed it. r²SCAN at 500 eV (PAW, Γ point, dipole correction) then relaxed it for up to 12 steps, towards 0.12 eV/Å. Atoms tagged 0 stayed where the potentials put them, and those tagged 2 moved as one body. The undoped stacks' and crystalline oxides' values were calculated beforehand in the DFT code, with the same PAW files. A threshold shift is the vacuum step of a blank, which is the same stack with a layer of HfO₂, less this stack's.", "check_against_measurements": "This method missed its check: for six elements, differences between mean shifts were 0.32 V off, where 0.25 was allowed and predicting no change gives 0.44. That supports a large change's direction, and not its size. The other quantities are unchecked. No measured shift was compared for Rb. No measured shift was compared for W.", "limits": "There is no silicon channel, gate metal or fixed charge, and the layer was put at the interface by hand. The potentials have no explicit long-range electrostatics. PET-MAD's energies favour large dipoles more than r²SCAN's do, so it probably exaggerates differences between layers. The slab's free faces can set its gap. The melt's height is fixed by an assumed volume for each oxide, which the added thickness mostly repeats.", "note": "This is one small glass. Its step scatters from glass to glass by 0.6 to 1.2 V, depending on the layer, so only the mean of many is a prediction. A state's shares are as the DFT code divides it among the atoms, and another division would give other shares.", "zero_of_the_shifts": "The blank only adds HfO₂ to HfO₂, which should shift nothing, yet its vacuum step lies 0.26 ± 0.05 V from that of the stack with no layer, for an unknown cause. So the zero of these shifts is unsure by about that much, and those from the blank were mostly more negative than the measured ones.", "threshold_shift_of_all_cells_V": {"mean": -0.943, "standard_error": 0.091, "cells": 125, "mean_from_the_stack_with_no_layer": -0.665}, "r2SCAN": {"vacuum_step_hafnia_less_silica_eV": -0.195, "slab_gap_eV": 2.579, "highest_filled_state_shares": {"O": 0.96, "Si": 0.0, "Hf": 0.04, "Rb": 0.0, "W": 0.0}, "lowest_empty_state_shares": {"O": 0.39, "Si": 0.02, "Hf": 0.01, "Rb": 0.0, "W": 0.59}, "threshold_shift_V": -1.646, "largest_force_left_eV_per_angstrom": 0.064, "dopants": {"Rb": {"effective_coordination_number": 5.68, "oxygen_bond_angstrom": 3.036, "share_of_its_oxygens_on_Si": 0.33, "share_of_its_oxygens_on_Hf": 0.08}, "W": {"effective_coordination_number": 4.65, "oxygen_bond_angstrom": 1.85, "share_of_its_oxygens_on_Si": 0.16, "share_of_its_oxygens_on_Hf": 0.48}}, "Si_O_Si_bridges": 46, "oxygens_on_one_Si": 4, "O_O_bonds": 0}, "structure_from_the_learned_potentials": {"cell_angstrom": [10.5, 10.5, 31.0], "elements": "O Si O Si O O Si Si O Si O Si O O O O Si O O O O Si Si O O O Si O O O O O Si O O O O Si O O O O Si O O Si Si Si O O O Si O O Si O O O O O O Si Si O O O O O Si Si Si Si O Hf O O Hf O O O Hf Hf O O O Hf O Hf O Hf O O Hf O O O O Hf O O O O O Hf Hf O O Hf Hf O O Hf Hf O Hf O O Hf O O O O O O O O Hf O Hf O Hf O O O O O O Hf O O O Hf Hf Hf O O Rb Rb W O O O O O O O W O W O W O O O O O W O W O O", "tags": "001110000111110001010111100110010101011101101011111100110110000000000011112222222112121111212222121111112121222222222121111222211122121211112111111111111111111111111111111", "positions_angstrom": [[10.264, 2.8, 5.719], [2.263, 7.018, 7.263], [5.948, 4.801, 15.381], [8.723, 0.451, 11.571], [3.992, 7.262, 11.28], [3.798, 2.827, 8.508], [10.419, 5.594, 7.759], [8.931, 3.667, 6.228], [3.517, 6.931, 6.26], [5.025, 7.118, 12.57], [5.656, 2.087, 9.944], [4.076, 2.659, 10.117], [8.162, 4.348, 12.039], [5.58, 10.083, 11.033], [2.628, 7.058, 8.844], [5.298, 7.05, 8.084], [6.586, 6.3, 8.676], [10.346, 0.167, 11.255], [7.691, 7.498, 8.741], [8.82, 6.528, 10.917], [1.378, 5.684, 7.08], [1.823, 4.383, 11.614], [6.103, 9.96, 12.554], [8.983, 2.686, 10.163], [3.174, 1.72, 13.961], [4.754, 1.205, 6.567], [3.985, 2.627, 6.904], [7.819, 0.51, 10.198], [0.305, 3.746, 11.58], [5.816, 10.239, 8.537], [1.142, 0.468, 6.349], [5.395, 8.615, 13.139], [9.658, 3.0, 8.789], [9.201, 8.616, 15.8], [2.437, 2.69, 6.355], [2.169, 4.16, 13.181], [10.167, 6.987, 8.535], [7.511, 5.682, 11.39], [4.374, 6.089, 13.656], [7.768, 9.998, 12.563], [7.506, 3.908, 5.441], [1.614, 8.538, 10.849], [6.224, 0.538, 9.886], [3.308, 9.922, 7.659], [3.045, 3.88, 10.615], [5.055, 7.336, 6.497], [0.47, 9.536, 10.217], [9.044, 7.423, 9.59], [6.552, 5.498, 10.084], [8.838, 1.849, 12.443], [9.52, 8.844, 10.056], [4.639, 4.63, 14.373], [1.452, 8.335, 6.755], [1.031, 9.946, 8.755], [2.534, 7.204, 10.492], [3.805, 1.742, 11.473], [5.306, 8.948, 6.273], [1.71, 5.966, 11.195], [6.507, 6.488, 12.341], [5.923, 6.235, 5.631], [10.247, 4.506, 8.941], [1.723, 9.815, 7.334], [6.281, 4.722, 6.202], [6.855, 5.044, 7.692], [4.933, 3.802, 6.274], [8.547, 2.899, 7.61], [9.44, 5.187, 6.537], [0.447, 2.175, 8.204], [0.943, 2.064, 6.634], [4.836, 10.209, 7.231], [4.43, 1.934, 12.979], [9.273, 3.217, 11.662], [2.75, 7.715, 19.29], [0.612, 9.415, 19.778], [0.637, 6.467, 25.495], [0.632, 8.909, 25.557], [9.386, 2.521, 25.134], [2.382, 6.516, 23.537], [4.132, 6.466, 25.494], [2.383, 1.269, 23.553], [2.382, 7.762, 25.126], [4.236, 3.82, 19.607], [0.12, 8.425, 18.073], [9.383, 9.241, 23.744], [0.625, 7.778, 21.05], [5.885, 2.521, 25.134], [7.603, 0.128, 21.908], [5.937, 1.528, 21.341], [7.628, 7.89, 21.748], [2.458, 6.651, 21.458], [5.88, 6.52, 23.536], [2.53, 5.118, 20.093], [0.636, 5.103, 24.019], [2.383, 3.987, 23.737], [7.634, 8.909, 25.559], [0.634, 3.665, 25.553], [10.201, 3.099, 18.489], [9.383, 7.765, 25.127], [6.009, 2.799, 19.696], [5.762, 5.29, 19.892], [5.839, 8.057, 19.836], [8.179, 6.14, 14.567], [4.246, 0.158, 21.867], [9.309, 6.653, 21.326], [4.134, 10.355, 24.035], [0.614, 0.081, 21.94], [9.386, 6.517, 23.54], [0.74, 4.079, 20.173], [7.635, 10.357, 24.037], [5.885, 3.991, 23.74], [7.635, 1.223, 25.512], [2.384, 2.518, 25.135], [0.634, 10.355, 24.035], [9.387, 3.987, 23.735], [7.637, 5.103, 24.016], [0.637, 1.222, 25.511], [4.132, 8.907, 25.555], [9.396, 1.252, 21.509], [4.135, 1.221, 25.51], [4.156, 5.462, 21.969], [4.023, 7.959, 21.579], [0.955, 5.281, 18.238], [3.932, 5.375, 17.934], [5.885, 9.245, 23.747], [7.637, 3.666, 25.549], [5.884, 1.273, 23.553], [5.883, 7.763, 25.126], [3.44, 4.144, 15.306], [7.54, 9.196, 20.181], [8.828, 3.875, 15.743], [4.133, 5.103, 24.018], [2.383, 9.242, 23.744], [7.548, 5.353, 21.781], [9.384, 1.268, 23.554], [0.694, 5.356, 21.888], [7.632, 6.468, 25.49], [2.402, 10.191, 20.32], [2.383, 1.354, 21.461], [0.522, 2.561, 21.454], [5.016, 3.448, 13.266], [4.133, 3.664, 25.551], [7.485, 4.218, 19.933], [4.28, 9.379, 20.111], [5.806, 6.689, 21.411], [0.491, 2.286, 14.07], [7.94, 2.61, 21.175], [8.97, 0.88, 15.529], [0.486, 6.834, 14.259], [1.942, 2.929, 14.742], [4.09, 2.616, 21.331], [5.938, 0.08, 19.959], [0.856, 3.977, 16.013], [9.436, 4.992, 20.112], [7.998, 4.454, 17.903], [5.574, 0.812, 13.31], [9.579, 6.14, 16.846], [7.566, 5.425, 15.998], [9.35, 10.354, 20.027], [8.916, 8.071, 17.429], [8.731, 7.549, 19.552], [2.486, 6.356, 18.048], [2.294, 7.066, 16.496], [3.752, 10.446, 18.158], [7.88, 9.406, 18.013], [2.225, 2.455, 19.604], [1.063, 0.498, 18.364], [2.65, 1.327, 17.964], [7.258, 6.915, 17.007], [9.953, 4.335, 17.196], [2.149, 1.696, 16.244], [3.944, 2.689, 17.97]]}, "structure_after_r2SCAN": {"cell_angstrom": [10.5, 10.5, 31.0], "elements": "O Si O Si O O Si Si O Si O Si O O O O Si O O O O Si Si O O O Si O O O O O Si O O O O Si O O O O Si O O Si Si Si O O O Si O O Si O O O O O O Si Si O O O O O Si Si Si Si O Hf O O Hf O O O Hf Hf O O O Hf O Hf O Hf O O Hf O O O O Hf O O O O O Hf Hf O O Hf Hf O O Hf Hf O Hf O O Hf O O O O O O O O Hf O Hf O Hf O O O O O O Hf O O O Hf Hf Hf O O Rb Rb W O O O O O O O W O W O W O O O O O W O W O O", "tags": "001110000111110001010111100110010101011101101011111100110110000000000011112222222112121111212222121111112121222222222121111222211122121211112111111111111111111111111111111", "positions_angstrom": [[10.264, 2.8, 5.719], [2.263, 7.018, 7.263], [6.107, 5.042, 15.293], [8.734, 0.492, 11.557], [4.011, 7.333, 11.246], [3.798, 2.827, 8.508], [10.419, 5.594, 7.759], [8.931, 3.667, 6.228], [3.517, 6.931, 6.26], [5.048, 7.198, 12.538], [5.688, 2.125, 9.885], [4.111, 2.704, 10.113], [8.169, 4.375, 12.045], [5.593, 10.154, 11.03], [2.628, 7.058, 8.844], [5.298, 7.05, 8.084], [6.586, 6.3, 8.676], [10.353, 0.195, 11.237], [7.691, 7.498, 8.741], [8.836, 6.526, 10.897], [1.378, 5.684, 7.08], [1.837, 4.435, 11.581], [6.117, 10.034, 12.552], [8.986, 2.713, 10.168], [3.22, 1.854, 13.947], [4.754, 1.205, 6.567], [3.985, 2.627, 6.904], [7.84, 0.539, 10.174], [0.328, 3.775, 11.551], [5.816, 10.239, 8.537], [1.142, 0.468, 6.349], [5.406, 8.688, 13.121], [9.658, 3.0, 8.789], [9.371, 8.959, 15.716], [2.437, 2.69, 6.355], [2.2, 4.267, 13.142], [10.167, 6.987, 8.535], [7.522, 5.706, 11.388], [4.399, 6.171, 13.607], [7.781, 10.042, 12.537], [7.506, 3.908, 5.441], [1.628, 8.574, 10.846], [6.242, 0.576, 9.866], [3.308, 9.922, 7.659], [3.046, 3.912, 10.58], [5.055, 7.336, 6.497], [0.47, 9.551, 10.219], [9.048, 7.433, 9.585], [6.56, 5.495, 10.081], [8.867, 1.883, 12.437], [9.526, 8.852, 10.055], [4.761, 4.751, 14.366], [1.452, 8.335, 6.755], [1.031, 9.946, 8.755], [2.549, 7.245, 10.484], [3.9, 1.836, 11.492], [5.306, 8.948, 6.273], [1.719, 6.013, 11.163], [6.529, 6.574, 12.291], [5.923, 6.235, 5.631], [10.247, 4.506, 8.941], [1.723, 9.815, 7.334], [6.281, 4.722, 6.202], [6.855, 5.044, 7.692], [4.933, 3.802, 6.274], [8.547, 2.899, 7.61], [9.44, 5.187, 6.537], [0.447, 2.175, 8.204], [0.943, 2.064, 6.634], [4.836, 10.209, 7.231], [4.498, 2.045, 13.009], [9.295, 3.257, 11.665], [2.96, 8.025, 19.178], [0.819, 9.781, 19.702], [0.851, 6.833, 25.389], [0.846, 9.275, 25.451], [9.6, 2.887, 25.028], [2.596, 6.882, 23.43], [4.346, 6.832, 25.387], [2.598, 1.634, 23.446], [2.597, 8.128, 25.019], [4.452, 4.148, 19.499], [0.283, 8.794, 17.99], [9.597, 9.607, 23.637], [0.828, 8.118, 20.939], [6.1, 2.887, 25.028], [7.808, 0.482, 21.804], [6.152, 1.869, 21.243], [7.853, 8.242, 21.648], [2.671, 6.996, 21.352], [6.094, 6.886, 23.43], [2.741, 5.466, 19.976], [0.85, 5.469, 23.912], [2.598, 4.352, 23.631], [7.848, 9.275, 25.452], [0.848, 4.031, 25.447], [10.403, 3.433, 18.383], [9.597, 8.13, 25.021], [6.228, 3.151, 19.602], [5.974, 5.634, 19.792], [6.047, 8.399, 19.744], [8.308, 6.471, 14.428], [4.469, 0.511, 21.764], [9.524, 7.003, 21.215], [4.348, 10.721, 23.928], [0.822, 0.422, 21.812], [9.6, 6.882, 23.434], [0.958, 4.426, 20.075], [7.849, 10.723, 23.931], [6.099, 4.357, 23.633], [7.849, 1.589, 25.405], [2.598, 2.884, 25.029], [0.848, 10.721, 23.929], [9.602, 4.353, 23.629], [7.851, 5.469, 23.91], [0.851, 1.588, 25.405], [4.346, 9.273, 25.449], [9.602, 1.598, 21.409], [4.349, 1.587, 25.404], [4.365, 5.809, 21.855], [4.226, 8.307, 21.474], [1.147, 5.607, 18.123], [4.135, 5.662, 17.821], [6.099, 9.611, 23.641], [7.851, 4.032, 25.443], [6.098, 1.638, 23.446], [6.097, 8.129, 25.019], [3.559, 4.26, 15.276], [7.74, 9.54, 20.086], [8.954, 4.208, 15.638], [4.348, 5.468, 23.912], [2.597, 9.607, 23.638], [7.76, 5.7, 21.673], [9.599, 1.634, 23.448], [0.91, 5.7, 21.776], [7.846, 6.834, 25.383], [2.633, 10.548, 20.232], [2.6, 1.708, 21.365], [0.727, 2.902, 21.341], [5.134, 3.544, 13.271], [4.347, 4.03, 25.445], [7.694, 4.567, 19.857], [4.493, 9.72, 20.007], [6.011, 7.035, 21.309], [0.539, 2.37, 14.12], [8.157, 2.956, 21.074], [8.642, 1.219, 15.468], [0.694, 7.215, 14.247], [1.988, 3.104, 14.708], [4.305, 2.96, 21.225], [6.146, 0.431, 19.847], [0.958, 4.27, 15.885], [9.652, 5.332, 20.0], [8.188, 4.78, 17.803], [5.62, 0.888, 13.319], [9.751, 6.469, 16.733], [7.726, 5.746, 15.866], [9.54, 10.683, 19.934], [9.091, 8.408, 17.346], [8.908, 7.853, 19.431], [2.696, 6.661, 17.943], [2.528, 7.39, 16.398], [3.929, 10.706, 18.035], [8.038, 9.736, 17.914], [2.45, 2.827, 19.51], [1.243, 0.87, 18.37], [2.855, 1.621, 17.921], [7.432, 7.231, 16.879], [10.097, 4.668, 17.114], [2.277, 1.968, 16.234], [4.189, 2.929, 17.897]]}, "run_times": ["melt and quench of 2 cells with the learned potential PET-MAD, 64 runs (171 atoms): 2,789 to 5,677 s each on 4 vCPUs (AMD EPYC, Intel Xeon).", "r²SCAN relaxation, 128 runs (171 atoms): 146 to 1,477 s each on 16 vCPUs (AMD EPYC, Intel Xeon).", "HSE06 single point, 4 runs (171 atoms): 483 to 1,180 s each on 16 vCPUs (AMD EPYC, Intel Xeon)."]}